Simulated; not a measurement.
{"formula": "RbSr2Nb3O10", "space_group": "P4/mmm", "property": "Seebeck coefficient against doping and temperature", "of": {"carriers": "electrons"}, "method": {"name": "Boltzmann equation at a constant relaxation time, on r²SCAN's bands with spin–orbit coupling", "program": "The DFT code and BoltzTraP2 26.3.1", "known_error": "In our only tests with gaps over 1 eV in r²SCAN, on three oxides and TiCoSb, whose gaps reach 2.2 eV, it fell short of all 14 measured coefficients, typically by a third. Our checks add no k-points between the lines that a note describes, so a value can occasionally be off by several times what they show, above all where many bands cross near an edge, as in a supercell."}, "notes": ["Each mass is that of one parabolic band with as many electrons and the same conductivity or Seebeck coefficient.", "While one sign of carrier conducts, the coefficient depends on how the relaxation time changes with energy, and not on its length. The second set of values has scattering in proportion to the density of states, which in doped crystals missed measurements by more, nearly always falling short, and sometimes had the wrong sign.", "Doping only moves the Fermi level in the static crystal's bands, which is crude at 10²¹ per cm³. Phonon drag and polarons are left out, and whether the crystal can be so doped or so heated isn't calculated.", "The remaining notes are on the crystal's structure and ground state.", "The gap in r²SCAN is typically 20 to 30% too narrow, by our tests."], "caution": "Some of these results are doubtful; see the notes after them.", "values": {"net_doping_per_cm3": [1e+18, 1e+19, 1e+20, 1e+21], "seebeck_coefficient_microvolt_per_K": {"300 K": [-434, -236, -58, null], "600 K": [-494, -295, -104, null], "900 K": [-530, -332, -139, null]}, "seebeck_coefficient_with_scattering_by_density_of_states_microvolt_per_K": {"300 K": [-431, -233, -55, null], "600 K": [-489, -290, -97, null], "900 K": [-520, -322, -124, null]}, "seebeck_coefficient_by_axis_microvolt_per_K": {"a": {"300 K": [-434, -236, -58, null], "600 K": [-494, -295, -104, null], "900 K": [-530, -332, -139, null]}, "c": {"300 K": [null, null, null, null], "600 K": [null, null, null, null], "900 K": [null, null, null, null]}}, "conductivity_over_relaxation_time_1e18_per_ohm_m_s": {"300 K": [0.062, 0.62, 5.9, null], "600 K": [0.061, 0.6, 5.8, null], "900 K": [0.059, 0.59, 5.7, null]}, "conductivity_over_relaxation_time_by_axis_1e18_per_ohm_m_s": {"a": {"300 K": [0.094, 0.93, 8.9, null], "600 K": [0.091, 0.91, 8.7, null], "900 K": [0.088, 0.88, 8.5, null]}, "c": {"300 K": [null, null, null, null], "600 K": [null, null, null, null], "900 K": [null, null, null, null]}}, "fermi_level_above_the_conduction_band_bottom_eV": {"300 K": [-0.08, -0.01, 0.12, null], "600 K": [-0.19, -0.07, 0.11, null], "900 K": [-0.32, -0.14, 0.1, null]}, "conductivity_mass_in_electron_masses": {"300 K": [0.45, 0.45, 0.48, null], "600 K": [0.47, 0.47, 0.49, null], "900 K": [0.48, 0.48, 0.5, null]}, "seebeck_mass_in_electron_masses": {"300 K": [0.63, 0.6, 0.42, null], "600 K": [0.5, 0.49, 0.41, null], "900 K": [0.44, 0.44, 0.39, null]}, "highest_power_factor_over_relaxation_time_1e10_W_per_m_K2_s": {"300 K": 3.9, "600 K": 7.5, "900 K": 12}, "doping_at_that_power_factor_per_cm3": {"300 K": 2e+19, "600 K": 4e+19, "900 K": 6e+20}, "seebeck_coefficient_at_that_power_factor_microvolt_per_K": {"300 K": -167, "600 K": -171, "900 K": -67}, "with_a_coefficient_of_at_least_100_microvolt_per_K": {"highest_power_factor_over_relaxation_time_1e10_W_per_m_K2_s": {"900 K": 11}, "doping_at_that_power_factor_per_cm3": {"900 K": 7e+19}, "seebeck_coefficient_at_that_power_factor_microvolt_per_K": {"900 K": -166}}, "gap_of_these_bands_eV": 1.99}, "structure": {"cell": {"a": 3.933, "c": 15.24}, "sites": [["Rb", "1a", 0, 0, 0], ["Sr", "2g", 0, 0, 0.3543], ["Nb", "1d", 0.5, 0.5, 0.5], ["Nb", "2h", 0.5, 0.5, 0.2135], ["O", "2e", 0, 0.5, 0.5], ["O", "2h", 0.5, 0.5, 0.098], ["O", "2h", 0.5, 0.5, 0.372], ["O", "4i", 0, 0.5, 0.2407]], "relaxed_in": "r²SCAN", "starting_structure": "a measured one from the Crystallography Open Database"}, "ground_state": {"method": "r²SCAN", "program": "dft", "energy_above_hull_meV_per_atom": 0, "magnetic_order": "none"}, "notes_on_the_results": {"notes": ["The bands have a gap of 1.99 eV, against a gap of 1.99 eV without spin–orbit coupling.", "The sums count the calculated bands' states within 1.2 eV of the band edges, with BoltzTraP2's limit on the Fermi function's argument (fd._FD_XMAX) set to 60. For the second set, our script finds the mean squared velocity at each energy in bins of 0.005 meV, on up to eight randomly shifted k-meshes.", "BoltzTraP2 interpolated the bands from 495 k-points that symmetry leaves distinct, and misses further points near the edges by about 1 meV. The crystal's lattice planes lie up to 15.2 Å apart, so each k-point near a band edge was put on a line of 16 across the zone, at right angles to those planes. As a check, the sums were repeated with lines of half as many, and with a Fourier series that is smoother from one line to the next, each time with other random shifts. That changes the given tables of Seebeck coefficients and conductivities by 5% or less, with a coefficient's size taken as at least 86 μV/K and at most 500. Any that it changes by over 5%, or doesn't give, is null, as is an axis's coefficient wherever its conductivity is. So is any mass or power factor that rests on one, or itself changes by over 10%, or whose best doping isn't settled.", "A Seebeck coefficient is also null where the Fermi level would lie over 0.5 eV beyond the gap, which wasn't calculated.", "The values without an axis are for grains of all orientations side by side. It can conduct under 5% as well along c as it does at best, so the coefficient there is of little use.", "The highest power factor is sought among the dopings of 10¹⁷ to 10²¹ per cm³ that give the coefficient the carriers' own sign, and leave the Fermi level within 0.5 eV of the gap. At 900 K it is still rising at one of those limits. At 900 K its coefficient is under 100 μV/K in size, so the carriers' own conduction of heat would leave a poor thermoelectric."]}, "run_times": {"this_property": ["r²SCAN+SOC single point with band energies, 3 runs (16 atoms, 36 k-points): from 16 s (bands at 36 k-points) to 39 s (bands at 118 k-points) on 16 vCPUs, summing to 82 s.", "r²SCAN+SOC single point with band energies, 2 runs (16 atoms, 36 k-points): 89 s (bands at 178 k-points) and 1.7 min (bands at 179 k-points) on 16 vCPUs (Intel Xeon).", "BoltzTraP2, band interpolation and Boltzmann transport, 3 runs (16 atoms, 13 bands): from 14 s (271 irreducible k-points) to 29 s (495 irreducible k-points) on 4 vCPUs (AMD EPYC), summing to 65 s.", "Together these used 77 vCPU-minutes."]}}